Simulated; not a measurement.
{"formula": "FeC2O4·2H2O", "space_group": "C2/c", "property": "dielectric response", "method": {"name": "r²SCAN+U+rVV10 (U = 2.5 eV on Fe) finite displacements for the vibrations and the Born charges, by forces and Berry phases, and HSE06 perturbation theory for the electronic permittivity, at 0 K, in its magnetic order and averaged over that order's domains", "program": "dft", "known_error": "In our tests of this method on magnetic insulators in which HSE06 gave a value, most of them with a U, the electronic permittivity was typically 5% from the measured one (12 crystals, whose mean errors reached 10%), and the static one typically 7% (15, many measured at room temperature, whose mean errors reached 21%), but no tested crystal was molecular or hydrogen-bonded or was made of layers or chains."}, "notes": ["Perturbation theory here doesn't take r²SCAN with spin, so the electronic permittivity is HSE06's, on the same structure.", "Harmonic stretches of bonds to H lie several per cent above the real ones.", "Any group that turns in the real crystal, and would add to the static permittivity, is held here in one orientation.", "The indices and the reflectance, at normal incidence, hold well below the gap and above the vibrations, and the polarisability is by Clausius and Mossotti's relation. A single permittivity is a mean over directions, and the single index and the reflectance follow from the mean electronic permittivity. The principal indices are listed lowest first, and the birefringence is their spread.", "Tensors have x along a and y in the plane of a and b, and a Born tensor is that of the atom at its site's listed position, with a row for each direction of the field. An element's sites are numbered in the structure's order.", "The listed frequencies are harmonic, at Γ and transverse, with each degenerate set given once. Stability away from Γ wasn't calculated.", "The remaining notes are on the crystal's structure and ground state.", "In our tests on oxides, the gap in r²SCAN with a U missed measured ones by 0.5 eV on average, and was about as often too wide as too narrow.", "r²SCAN+U+rVV10 can choose the wrong magnetic order, or give one to a crystal that really has none."], "caution": "The crystal's structure or ground state is in some doubt; see the notes after the results.", "structure": {"cell": {"a": 11.07, "b": 5.585, "c": 9.292, "beta": 124.43}, "sites": [["Fe", "4e", 0, 0.0603, 0.25], ["H", "8f", 0.1696, 0.157, 0.1433], ["H", "8f", 0.2287, 0.3835, 0.6499], ["C", "8f", 0.0517, 0.4384, 0.8512], ["O", "8f", 0.0891, 0.3617, 0.4262], ["O", "8f", 0.0901, 0.2381, 0.9247], ["O", "8f", 0.1844, 0.0583, 0.2395]], "relaxed_in": "r²SCAN+U+rVV10 (U = 2.5 eV on Fe)", "starting_structure": "a measured one from the Crystallography Open Database"}, "values": {"static_permittivity": 4.97, "electronic_permittivity": 2.55, "ionic_permittivity": 2.43, "refractive_index": 1.6, "principal_refractive_indices": [1.465, 1.607, 1.706], "birefringence": 0.241, "reflectance_below_the_gap": 0.053, "electronic_polarisability_Å3_per_formula_unit": 9.62, "static_permittivity_tensor": [[4.05, 0, 0.18], [0, 5.35, 0], [0.18, 0, 5.52]], "electronic_permittivity_tensor": [[2.15, 0, 0.02], [0, 2.91, 0], [0.02, 0, 2.58]], "born_charges_e": [{"site": "Fe", "mean": 2.24, "tensor": [[2.26, 0, -0.02], [0, 2.98, 0], [0.01, 0, 1.47]]}, {"site": "H1", "mean": 0.66, "tensor": [[0.39, 0.05, -0.2], [0.02, 0.52, -0.37], [-0.21, -0.32, 1.07]]}, {"site": "H2", "mean": 0.64, "tensor": [[0.41, -0.01, 0.27], [-0.09, 0.32, -0.14], [0.28, 0.07, 1.19]]}, {"site": "C", "mean": 1.5, "tensor": [[0.44, 0.06, 0.04], [-0.04, 2.93, 0.04], [0.02, 0.01, 1.15]]}, {"site": "O1", "mean": -1.37, "tensor": [[-0.58, 0.02, -0.13], [0.04, -2.15, 0.5], [-0.09, 0.08, -1.38]]}, {"site": "O2", "mean": -1.37, "tensor": [[-0.55, -0.04, 0.05], [0.06, -2.24, 0.57], [0.02, 0.18, -1.32]]}, {"site": "O3", "mean": -1.19, "tensor": [[-1.25, 0.02, -0.02], [0.06, -0.87, 0.24], [-0.03, 0.13, -1.45]]}], "infrared_active_frequencies_cm-1": [108, 145, 158, 169, 185, 205, 215, 222, 270, 285, 305, 341, 379, 442, 475, 532, 547, 606, 633, 759, 775, 843, 857, 872, 887, 930, 1347, 1463, 1556, 1608, 1637, 1659, 3356, 3387, 3414, 3435], "permittivity_that_each_adds": [0.02, 0.34, 0.01, 0.07, 0.03, 0.01, 0.04, 0.01, 0.02, 0.49, 0.38, 0.01, 0.13, 0.02, 0.04, 0.0, 0.31, 0.0, 0.02, 0.1, 0.05, 0.0, 0.05, 0.0, 0.01, 0.0, 0.03, 0.0, 0.0, 0.02, 0.11, 0.0, 0.02, 0.0, 0.05, 0.01], "other_optical_frequencies_cm-1": [67, 84, 98, 141, 149, 160, 185, 185, 206, 218, 224, 268, 271, 304, 329, 381, 440, 478, 531, 574, 606, 635, 760, 795, 841, 862, 886, 896, 929, 1360, 1463, 1566, 1593, 1628, 1653, 3360, 3360, 3410, 3426], "highest_polar_longitudinal_frequency_cm-1": 3522}, "ground_state": {"method": "r²SCAN+U+rVV10", "program": "dft", "energy_above_hull_meV_per_atom": 40, "magnetic_order": "antiferromagnetic"}, "notes_on_the_results": {"notes": ["Of the 2.43 that the ions add to the mean permittivity, 0.49 comes from the vibration at 285 cm⁻¹ (kinetic energy 78% O and 12% H), 0.38 from that at 305 cm⁻¹ (52% Fe, 36% O and 10% C) and 0.34 from that at 145 cm⁻¹ (46% O, 39% Fe and 14% C). The polar vibrations' mean frequency, weighted by what each adds and taken over inverse squares, is 264 cm⁻¹.", "The lowest optical vibration's kinetic energy is 42% O, 41% Fe and 16% C, and the highest one's 95% H.", "The structure's symmetry forbids piezoelectricity.", "A comparison in PBEsol, with a U of 3.5 eV on Fe, without dispersion forces, on the crystal relaxed again, gave no result. The electrons, or their response, did not reach self-consistency. That relaxation, and any run in PBEsol with phonons or Berry phases, count in this record's times, but not in its values.", "The remaining notes are on the crystal's structure and ground state.", "Its volume ends 9% smaller and its cell's a ends 8% shorter than in the measured structure from which it began. The calculation leaves out thermal and zero-point expansion."]}, "run_times": {"this_property": ["r²SCAN+U+rVV10 finite-difference Γ-point phonons with their ground state (52 atoms, 45 k-points, spin-polarised): 88 min on 16 vCPUs (AMD EPYC).", "r²SCAN+U+rVV10 single point with Berry-phase polarisation, 79 runs (52 atoms, 60 k-points, spin-polarised): 25 s to 2.4 min each on 16 vCPUs, summing to 2.1 h.", "HSE06 single point (52 atoms, 12 k-points, spin-polarised): 24 min on 16 vCPUs (AMD EPYC).", "HSE06 DFPT permittivity and Born charges with their ground state (52 atoms, 12 k-points, further k-points of its own for the field's response, spin-polarised): 11 min on 32 vCPUs (AMD EPYC).", "PBEsol+U single point, 2 runs (52 atoms, 20 k-points, spin-polarised): 14 s each on 16 vCPUs (AMD EPYC).", "PBEsol+U search for the lowest filling of the orbitals (52 atoms, 6 k-points, spin-polarised, light settings): 1.8 min on 4 vCPUs (AMD EPYC).", "PBEsol+U relaxation, 3 runs (52 atoms, spin-polarised): from 16 s (16 k-points, 2 steps) to 45 s (84 k-points, 2 steps) on 16 vCPUs (AMD EPYC), summing to 1.7 min.", "PBEsol+U single point with band energies, 2 runs (52 atoms, 84 k-points, spin-polarised): 45 s (bands at 29 k-points) and 67 s (bands at 107 k-points) on 16 vCPUs (AMD EPYC).", "PBEsol+U DFPT Γ-point phonons, permittivity and Born charges with their ground state, with its SCF unconverged, 2 runs (52 atoms, 36 k-points, spin-polarised): 3.0 to 6.3 h each on 16 vCPUs (AMD EPYC).", "Together these used 220 vCPU-hours."]}}